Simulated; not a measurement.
{"formula": "VSn2", "space_group": "P6_222", "property": "plasma frequency and Fermi velocity", "method": {"name": "r²SCAN", "program": "The DFT code and BoltzTraP2 26.3.1", "known_error": "In our tests on 28 metals, its plasma frequencies missed the measured ones by 13% in the median and were mostly too high, most of all in the magnets Fe and FeSn, at 1.7 and 2.6 times the measured."}, "notes": ["BoltzTraP2 interpolated the bands from 305 irreducible k-points. The sums over the Fermi surface are at 300 K, without spin–orbit coupling. The plasma frequency is Drude's, unscreened. All electrons are taken to have one mean free path λ, which isn't calculated. Correlations that make electrons heavier are left out.", "These are the figures of the magnetic order that is given, and can change much with that order.", "The remaining notes are on the crystal's structure and ground state.", "r²SCAN puts grey tin, the reference for Sn, about 0.1 eV per atom too far below white tin, the metal (against the real difference in Mehl et al., arXiv:2010.07168). So a metal's formation energy can be about 0.1 eV too high for each Sn atom, as our fit to measured intermetallics also finds, with a wide scatter. That changes its energy above the hull only where elemental Sn is a competing phase.", "A non-collinear magnetic order, of which none was calculated, may be lower.", "r²SCAN can give a metal moments that are too large, or that the real one lacks, and can choose the wrong order.", "r²SCAN's large moments on V made several metals' volumes over 5% too large in our tests."], "structure": {"cell": {"a": 5.349, "c": 7.52}, "sites": [["V", "3c", 0.5, 0, 0], ["Sn", "6i", 0.1674, 0.3348, 0]], "relaxed_in": "r²SCAN", "starting_structure": "a guess, made by putting other elements into a known structure and scaling its cell"}, "values": {"plasma_frequency_eV": 1.57, "rms_fermi_velocity_1e5_m_per_s": 1.63, "resistivity_times_mean_free_path_1e-16_ohm_m2": 36.0, "lowest_plasma_frequency_eV": 1.48, "highest_plasma_frequency_eV": 1.62, "resistivity_times_mean_free_path_along_best_axis_1e-16_ohm_m2": 33.9, "resistivity_times_mean_free_path_along_worst_axis_1e-16_ohm_m2": 41.2}, "ground_state": {"method": "r²SCAN", "program": "dft", "energy_above_hull_meV_per_atom": 225, "magnetic_order": "antiferromagnetic"}, "notes_on_the_results": {"notes": ["The plasma frequency is 1.62 eV in the ab plane and 1.48 along c, with a root mean square of 1.57. On their own k-mesh, these sums have 0.74 states per eV and atom at the Fermi level.", "The resistivity times λ is 33.9 × 10⁻¹⁶ Ω m² in the ab plane and 41.2 along c, with a harmonic mean of 36.0.", "The remaining notes are on the crystal's structure and ground state.", "Another structure of this formula, one built by analogy in space group I4/mcm, lies 221 meV per atom below the crystal.", "Another structure of this formula, a measured one (COD 1528218) in space group Fddd, lies 187 meV per atom below the crystal."]}, "run_times": {"this_property": ["r²SCAN single point with band energies, 7 runs (18 atoms, 432 k-points, spin-polarised): from 70 s (bands at 57 k-points) to 11 min (bands at 305 k-points) on 16 vCPUs (Intel Xeon), summing to 33 min.", "BoltzTraP2, band interpolation and Boltzmann transport, 4 runs (18 atoms, 20 bands): from 3 s (57 irreducible k-points) to 5 s (305 irreducible k-points) on 4 vCPUs (Intel Xeon), summing to 17 s.", "Together these used 8.7 vCPU-hours."]}}